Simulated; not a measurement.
{"formula": "Cu2FeScO4", "space_group": "P-3m1", "property": "band gap and magnetic moments under pressure", "method": {"name": "r²SCAN+U (U = 2.5 eV on Fe), from cells of slightly less and more volume with the shape and atoms relaxed, at 0 K", "program": "dft", "known_error": "In our tests of r²SCAN on nine mostly stiff crystals without moments, the gap's dE/d ln V was on average 1.0 eV from the measured one and its dE/dP 7 meV per GPa, though a soft crystal's error per GPa can be many times that, and those tests say nothing of a magnet's slopes."}, "notes": ["The remaining notes are on the crystal's structure and ground state.", "r²SCAN binds monovalent Cu in oxides too weakly against divalent Cu and the metal, by about 0.1 eV for each Cu atom in our test against measurement. So it makes Cu₂O unstable against CuO and Cu, though the real one is stable.", "In our tests on oxides, the gap in r²SCAN with a U missed measured ones by 0.5 eV on average, and was about as often too wide as too narrow.", "r²SCAN+U can choose the wrong magnetic order, or give one to a crystal that really has none."], "caution": "Some of these results are doubtful; see the notes after them.", "structure": {"cell": {"a": 3.137, "c": 11.36}, "sites": [["Cu", "2d", "1/3", "2/3", 0.2467], ["Fe", "1a", 0, 0, 0], ["Sc", "1b", 0, 0, 0.5], ["O", "2d", "1/3", "2/3", 0.0865], ["O", "2d", "1/3", "2/3", 0.4075]], "relaxed_in": "r²SCAN+U (U = 2.5 eV on Fe)", "starting_structure": "a calculated one from the Open Quantum Materials Database"}, "values": {"gap_slope_with_pressure_meV_per_GPa": 5.1, "gap_slope_with_log_volume_eV": -0.74, "least_direct_gap_slope_with_log_volume_eV": -0.93, "log_moment_slope_with_log_volume": 0.07, "hydrostatic_bulk_modulus_GPa": 145}, "ground_state": {"method": "r²SCAN+U", "program": "dft", "energy_above_hull_meV_per_atom": 26, "band_gap_eV": 1.24, "magnetic_order": "antiferromagnetic"}, "notes_on_the_results": {"notes": ["With 2% less and more volume (steps of 0.02 in ln V), and the shape and atoms relaxed, in the same magnetic order, the pressure changes by +3.02 and −2.79 GPa, which is a bulk modulus of 145 GPa. Each 1% of volume changes a by 0.45% and c by 0.11%.", "The r²SCAN+U gap changes by +11 meV when squeezed and by −19 meV when stretched, so dE/d ln V is −0.74 eV and dE/dP is 5.1 meV per GPa. The two sides differ, so that slope is rough.", "The least direct gap changes by +18 meV when squeezed and by −19 meV when stretched, so its dE/d ln V is −0.93 eV and its dE/dP is 6.4 meV per GPa.", "The integral of the spin density's size, which is 0.57 μB per atom, changes by −0.15% when squeezed and by +0.14% when stretched, so d ln m/d ln V is 0.07.", "A slope of under 1 eV in the volume is within the method's error, so even its sign is unsure.", "The remaining notes are on the crystal's structure and ground state.", "In its magnetic order, a distortion shifts atoms by up to 0.01 Å, which is averaged out in the structure that is given."]}, "run_times": {"this_property": ["r²SCAN+U relaxation in a fixed cell, 7 runs (32 atoms, 96 k-points, spin-polarised): from 56 s (3 steps) to 2.1 min (4 steps) on 16 vCPUs, summing to 11 min.", "r²SCAN+U single point with band energies, 3 runs (32 atoms, 96 k-points, spin-polarised): from 37 s (bands at 27 k-points) to 55 s (bands at 30 k-points) on 16 vCPUs (AMD EPYC), summing to 2.3 min.", "Together these used 3.5 vCPU-hours."]}}